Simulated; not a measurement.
{"formula": "Sc3GaB4", "space_group": "Pmmm", "property": "orbital make-up of the electronic states", "method": {"name": "r²SCAN, with Löwdin's projections of the states", "program": "our DFT code", "known_error": "In our tests on 61 crystals, our DFT code and VASP agreed within 0.05 eV on a centre and 1 point on a share nine times in ten, but another choice of orbitals often changes a share by 10 to 60% of itself, and typically moves a centre by 0.1 eV, or by 0.3 for an early metal's d and 0.7 for a metal's p."}, "notes": ["Our DFT code projects the states on free atoms' orbitals, made orthogonal by Löwdin's method, and our own script averages over energy, so counts and shares are approximate.", "A shell's centre is the mean energy of the middle 80% of its filled states, over all its element's atoms, and its marks are the means around their 10% and 90% points. Its count includes its share of the bonds, so a formally empty shell has one too.", "Energies are from the Fermi level, and states are counted down to −17 eV. A shell may have gaps between its marks, so its centre is a mean and needn't be a level. Weight in a distant band can pull a mark far out, and the centre too.", "Densities of states are of both spins, and are converged to about 5%, except beside narrow peaks and in dips. Those at the Fermi level are averaged over about 0.1 eV, so beside a steep edge they take in its tail.", "The rest of the states lies in shells that aren't named, such as most elements' outer s, or in no orbital, as between the atoms. Most metals' empty p shells aren't projected on, so their neighbours' counts and shares take in part of that weight.", "The d shell of Sc is wide enough to take in part of the neighbours' states, so its weight in the filled states and at the Fermi level can be too high."], "values": {"filled_shells": {"Sc 3d": {"electrons_per_atom": 1.9, "centre_eV": -2.33, "lower_mark_eV": -7.3, "upper_mark_eV": -0.3}, "Ga 4s": {"electrons_per_atom": 1.1, "centre_eV": -6.81, "lower_mark_eV": -8.8, "upper_mark_eV": -4.1}, "Ga 4p": {"electrons_per_atom": 2.3, "centre_eV": -2.66, "lower_mark_eV": -6.9, "upper_mark_eV": -0.9}, "B 2p": {"electrons_per_atom": 2.6, "centre_eV": -3.65, "lower_mark_eV": -8.1, "upper_mark_eV": -1.2}}, "states_at_the_fermi_level_per_eV_per_atom": 0.28, "mean_states_per_eV_per_atom_in_ranges_from_the_fermi_level": {"−1.5 to 0 eV": 0.36, "−0.3 to 0 eV": 0.32, "0 to 0.3 eV": 0.28, "0 to 1.5 eV": 0.26}, "shares_at_the_fermi_level_percent": {"Sc 3d": 67, "B 2p": 22, "Ga 4p": 6, "Ga 4s": 1, "the rest": 5}, "states_at_the_fermi_level_per_eV_per_atom_of_its_element": {"Sc 3d": 0.49, "Ga 4s": 0.012, "Ga 4p": 0.13, "B 2p": 0.12}}, "structure": {"cell": {"a": 3.15, "b": 3.565, "c": 8.58}, "sites": [["Sc", "1a", 0, 0, 0], ["Sc", "2s", 0.5, 0, 0.3122], ["Ga", "1g", 0, 0.5, 0.5], ["B", "2r", 0, 0.5, 0.2042], ["B", "2t", 0.5, 0.5, 0.1066]], "relaxed_in": "r²SCAN", "starting_structure": "a calculated one from the Open Quantum Materials Database"}, "ground_state": {"method": "r²SCAN", "program": "our DFT code", "energy_above_hull_meV_per_atom": 65, "magnetic_order": "none"}, "notes_on_the_results": {"notes": ["Within 1.5 eV of the Fermi level the density of states, per eV and atom and averaged over about 0.1 eV, is highest (0.51) at the lower end of that range. Within 1.5 eV of the Fermi level it is lowest (0.21) at +0.65 eV."]}, "run_times": {"this_property": ["Our DFT code, r²SCAN single point with density of states (8 atoms, 440 k-points, 3,024-point k-mesh for the density of states): 12 s on 16 vCPUs (AMD EPYC)."]}}